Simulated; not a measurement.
{"formula": "Li2AgF6", "space_group": "P4_2/mnm", "property": "effective masses", "method": {"name": "r²SCAN without spin–orbit coupling or phonons, as the bare bands' conductivity masses, averaged over each edge's carriers at 300 K", "program": "The DFT code and BoltzTraP2 26.3.1"}, "notes": ["A carrier's mass is the harmonic mean over directions.", "The distance to the next band is the least at one k-point, among the states within 0.1 eV of the edge.", "The moments are held in their order, which a real crystal may have lost at 300 K. Another order, even of nearly the same energy, can halve or double a heavy mass.", "Values are capped at 50 mₑ. A heavier mass is only rough, and the interpolation's noise can make it far too light.", "The remaining notes are on the crystal's structure and ground state.", "r²SCAN can choose the wrong magnetic order, or give one to a crystal that really has none."], "caution": "Some of these results are doubtful; see the notes after them.", "values": {"electron_mass_mₑ": "over 50", "electron_masses_by_direction_mₑ": {"in the ab plane": "over 50", "along c": 20}, "electron_density_of_states_mass_mₑ": 32, "effective_density_of_conduction_states_at_300_K_per_cm3": 4.5e+21, "distance_to_the_next_conduction_band_of_its_spin_eV": 0.0, "hole_mass_mₑ": 2.8, "hole_masses_by_direction_mₑ": {"in the ab plane": 1.9, "along c": "over 50"}, "hole_density_of_states_mass_mₑ": 15, "effective_density_of_valence_states_at_300_K_per_cm3": 1.5e+21, "distance_to_the_next_valence_band_of_its_spin_eV": 0.0}, "structure": {"cell": {"a": 4.749, "c": 8.928}, "sites": [["Li", "4e", 0, 0, 0.3418], ["Ag", "2a", 0, 0, 0], ["F", "4f", 0.3101, 0.3101, 0], ["F", "8j", 0.3105, 0.3105, 0.337]], "relaxed_in": "r²SCAN", "starting_structure": "a calculated one from the Materials Project"}, "ground_state": {"method": "r²SCAN", "program": "dft", "energy_above_hull_meV_per_atom": 0, "magnetic_order": "antiferromagnetic"}, "notes_on_the_results": {"notes": ["Electrons: 1100 mₑ in the ab plane and 20.4 along c, with a harmonic mean of 59. Their density-of-states mass, with all bands and valleys, is 31.7 mₑ. Two bands of one spin meet at the edge, to within 5 meV.", "Holes: 1.87 mₑ in the ab plane and 210 along c, with a harmonic mean of 2.79. Their density-of-states mass, with all bands and valleys, is 15.3 mₑ. At the edge's own wavevector, the next band of its spin lies 0.03 eV lower. Among the states within 0.1 eV of the edge, that vertical distance falls to zero.", "The gap of these bands, 0.67 eV, is well under HSE06's, 2.11, so their edges may be other states than the real ones, or have other shapes.", "The magnetic cell is twice as large as the crystal's primitive cell. That folds the bands, so the next band can be the same one, brought from another wavevector.", "The remaining notes are on the crystal's structure and ground state.", "Without a U, the gap in r²SCAN of a compound with moments on an open d shell can be several times too narrow."], "on_the_method": {"known_error": "We have no test on magnets or on bands as narrow as its electrons', whose masses depend strongly on the functional, and whose real carriers often hop as small polarons."}}, "run_times": {"this_property": ["r²SCAN single point with band energies, 9 runs (36 atoms, 108 k-points, spin-polarised): from 23 s (bands at 1 k-point) to 2.9 min (bands at 261 k-points) on 16 vCPUs (AMD EPYC), summing to 15 min.", "BoltzTraP2, band interpolation and Boltzmann transport (36 atoms, 16 bands, 560 irreducible k-points): 15 s on 4 vCPUs (AMD EPYC).", "Together these used 4.0 vCPU-hours."]}}